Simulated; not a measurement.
{"formula": "Lu2WO6", "space_group": "P2/c", "property": "dielectric response", "method": {"name": "r²SCAN perturbation theory, at 0 K", "program": "dft", "known_error": "In our tests against measurements, in r²SCAN, electronic permittivities under 5, in transition metals' compounds, were typically 10% off (4 crystals), and static ones from 20 to 40 were 16% off (20, mostly measured at room temperature)."}, "notes": ["The indices and the reflectance, at normal incidence, hold well below the gap and above the vibrations, and the polarisability is by Clausius and Mossotti's relation. A single permittivity is a mean over directions, and the single index and the reflectance follow from the mean electronic permittivity. The principal indices are listed lowest first, and the birefringence is their spread.", "Tensors have x along a and y in the plane of a and b, and a Born tensor is that of the atom at its site's listed position, with a row for each direction of the field. An element's sites are numbered in the structure's order.", "The listed frequencies are harmonic, at Γ and transverse, with each degenerate set given once. Stability away from Γ wasn't calculated.", "The values leave out spin–orbit coupling.", "The remaining notes are on the crystal's structure and ground state.", "In a wide-gap oxide of Ti, V, Nb, Ta, Mo or W, the gap in r²SCAN is typically 0 to 15% below the measured edge of absorption, by our tests.", "With spin–orbit coupling a gap in r²SCAN is usually too narrow, so it needn't be nearer the real one than the gap without."], "caution": "The crystal's structure or ground state is in some doubt; see the notes after the results.", "structure": {"cell": {"a": 7.536, "b": 5.258, "c": 11.195, "beta": 104.74}, "sites": [["Lu", "2e", 0, 0.1833, 0.25], ["Lu", "2f", 0.5, 0.2395, 0.25], ["Lu", "4g", 0.2962, 0.3167, 0.9213], ["W", "4g", 0.2213, 0.2439, 0.6132], ["O", "4g", 0.012, 0.1421, 0.8863], ["O", "4g", 0.1326, 0.3466, 0.4499], ["O", "4g", 0.2105, 0.4826, 0.229], ["O", "4g", 0.2894, 0.0362, 0.7744], ["O", "4g", 0.3476, 0.0332, 0.0696], ["O", "4g", 0.4396, 0.4588, 0.6041]], "relaxed_in": "r²SCAN", "starting_structure": "a measured one from the Crystallography Open Database"}, "values": {"static_permittivity": 20.6, "electronic_permittivity": 4.67, "ionic_permittivity": 16.0, "refractive_index": 2.16, "principal_refractive_indices": [2.117, 2.144, 2.223], "birefringence": 0.106, "reflectance_below_the_gap": 0.135, "electronic_polarisability_Å3_per_formula_unit": 14.1, "static_permittivity_tensor": [[21.8, 0, -6.1], [0, 17.1, 0], [-6.1, 0, 23.0]], "electronic_permittivity_tensor": [[4.68, 0, -0.23], [0, 4.6, 0], [-0.23, 0, 4.75]], "born_charges_e": [{"site": "Lu1", "mean": 4.23, "tensor": [[3.84, 0, -0.53], [0, 4.6, 0], [-0.53, 0, 4.27]]}, {"site": "Lu2", "mean": 3.88, "tensor": [[3.7, 0, 1.1], [0, 4.77, 0], [0.8, 0, 3.15]]}, {"site": "Lu3", "mean": 4.11, "tensor": [[4.24, 0.68, -0.52], [-0.08, 3.67, 0.01], [-0.42, 0.47, 4.41]]}, {"site": "W", "mean": 6.63, "tensor": [[6.86, 0.45, -0.67], [0.13, 6.02, -0.11], [-0.63, -0.12, 7.02]]}, {"site": "O1", "mean": -2.36, "tensor": [[-3.97, 0.54, 0.15], [0.69, -1.59, -0.34], [0.09, -0.46, -1.51]]}, {"site": "O2", "mean": -2.39, "tensor": [[-1.41, -0.36, -0.19], [-0.35, -1.78, 0.8], [-0.08, 0.75, -3.99]]}, {"site": "O3", "mean": -2.54, "tensor": [[-1.97, -0.46, 0.42], [-0.5, -2.96, 0.86], [0.41, 0.89, -2.67]]}, {"site": "O4", "mean": -2.5, "tensor": [[-2.13, 0.3, 0.08], [0.2, -2.46, 0.15], [0.19, 0.34, -2.9]]}, {"site": "O5", "mean": -2.4, "tensor": [[-1.93, -1.11, 0.23], [-1.21, -3.21, 0.68], [0.3, 0.73, -2.06]]}, {"site": "O6", "mean": -2.61, "tensor": [[-3.45, -0.68, 0.2], [-0.54, -2.37, -0.02], [0.02, -0.12, -2.0]]}], "infrared_active_frequencies_cm-1": [80, 83, 103, 107, 121, 131, 140, 142, 145, 154, 160, 165, 167, 172, 180, 231, 232, 248, 259, 284, 286, 289, 293, 296, 318, 323, 330, 351, 383, 394, 411, 413, 415, 462, 464, 475, 490, 529, 529, 559, 573, 584, 600, 601, 638, 656, 693, 738, 788, 840, 842], "permittivity_that_each_adds": [0.77, 0.04, 0.68, 0.34, 0.0, 0.48, 0.19, 0.27, 0.0, 0.12, 0.16, 2.47, 0.21, 1.35, 0.9, 0.41, 0.07, 0.0, 0.06, 0.65, 0.06, 0.01, 0.06, 0.83, 0.13, 0.7, 0.02, 1.73, 0.02, 1.44, 0.01, 0.08, 0.04, 0.27, 0.01, 0.21, 0.1, 0.08, 0.02, 0.13, 0.21, 0.02, 0.14, 0.08, 0.09, 0.07, 0.04, 0.15, 0.0, 0.0, 0.03], "other_optical_frequencies_cm-1": [67, 73, 86, 89, 100, 102, 109, 113, 113, 119, 130, 146, 163, 164, 171, 179, 190, 193, 232, 241, 264, 269, 278, 287, 288, 314, 339, 349, 361, 370, 375, 410, 424, 433, 447, 450, 465, 473, 503, 506, 526, 527, 563, 576, 598, 606, 630, 644, 673, 677, 701, 717, 838, 840], "highest_polar_longitudinal_frequency_cm-1": 862}, "ground_state": {"method": "r²SCAN", "program": "dft", "energy_above_hull_meV_per_atom": 0, "magnetic_order": "none"}, "notes_on_the_results": {"notes": ["Of the 16.0 that the ions add to the mean permittivity, 2.47 comes from the vibration at 165 cm⁻¹ (kinetic energy 48% Lu, 35% O and 17% W), 1.73 from that at 351 cm⁻¹ (88% O) and 1.44 from that at 394 cm⁻¹ (83% O and 15% W). The lowest vibration that adds 0.1 or more is at 80 cm⁻¹ (71% Lu and 21% W), and adds 0.77. The polar vibrations' mean frequency, weighted by what each adds and taken over inverse squares, is 175 cm⁻¹.", "The lowest optical vibration's kinetic energy is 67% Lu and 26% W, and the highest one's 99% O.", "The structure's symmetry forbids piezoelectricity.", "The remaining notes are on the crystal's structure and ground state.", "Learned potentials relaxed some other structures of this formula and put them higher, and DFT didn't calculate them, so one may still be lower.", "The ground state's band edges weren't searched for again with spin–orbit coupling, so its gap with that may be too wide."]}, "run_times": {"this_property": ["r²SCAN DFPT Γ-point phonons, permittivity and Born charges with their ground state (36 atoms, 24 k-points, 128-point k-mesh for the field's response in a reduced basis): 33 min on 16 vCPUs (AMD EPYC)."]}}